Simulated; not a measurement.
{"formula": "C8H7ClN2", "space_group": "C2/c", "property": "refractive index and optical absorption", "method": {"name": "r²SCAN+rVV10 by independent particles, moved to HSE06's gap, without excitons, local fields, phonons or spin–orbit coupling", "program": "dft", "known_error": "In our tests on three crystals of molecules or rare-gas atoms the refractive index was 6 to 9% too high, partly because their relaxed cells are denser than the measured ones."}, "notes": ["Local fields, which are strong in a molecule or a molecular ion, would lower the index most along its bonds, and can halve the birefringence.", "The onsets rest on HSE06's gap, which is too narrow in such crystals, and leave out excitons, which lower a real edge and so take back much of that error, or reverse it. In our two tests, that gap lay 0.3 and 0.4 eV above the measured edge of absorption.", "Coordinates of k are in the reciprocal axes of the conventional cell.", "The remaining notes are on the crystal's structure and ground state.", "In a crystal of molecules, the gap in r²SCAN+rVV10 was typically 35 to 45% narrower than by G₀W₀ in our tests."], "structure": {"cell": {"a": 16.863, "b": 5.919, "c": 15.58, "beta": 101.09}, "sites": [["C", "8f", 0.048, 0.1648, 0.3925], ["C", "8f", 0.1072, 0.4926, 0.9573], ["C", "8f", 0.1635, 0.309, 0.6618], ["C", "8f", 0.1737, 0.107, 0.62], ["C", "8f", 0.1907, 0.2781, 0.3884], ["C", "8f", 0.2024, 0.074, 0.3476], ["C", "8f", 0.2243, 0.4695, 0.6773], ["C", "8f", 0.2467, 0.0637, 0.5949], ["H", "8f", -0.0028, 0.2367, 0.4169], ["H", "8f", 0.0314, 0.1424, 0.3218], ["H", "8f", 0.0644, 0.0025, 0.4241], ["H", "8f", 0.1259, 0.0173, 0.1067], ["H", "8f", 0.1551, 0.0521, 0.8351], ["H", "8f", 0.2149, 0.372, 0.2085], ["H", "8f", 0.2455, 0.4058, 0.9378], ["N", "8f", 0.1003, 0.3298, 0.997], ["N", "8f", 0.116, 0.323, 0.4128], ["Cl", "8f", 0.0728, 0.3595, 0.6961]], "relaxed_in": "r²SCAN+rVV10", "starting_structure": "a measured one from the Crystallography Open Database"}, "values": {"refractive_index_at_long_wavelengths": 1.77, "electronic_permittivity": 3.13, "refractive_index_at_589_nm": 1.81, "refractive_index_at_589_nm_by_polarisation": {"at 31° from c": 1.6, "along b": 1.84, "at 20° from a": 1.98}, "birefringence_at_long_wavelengths": 0.335, "birefringence_at_589_nm": 0.382, "abbe_number": 23, "onset_of_direct_absorption_at_1_per_μm_eV": 4.31, "onset_above_band_gap_eV": 0.01, "onset_of_direct_absorption_at_10_per_μm_eV": 4.61, "direct_absorption_at_589_nm_per_μm": 0, "efficiency_of_an_ideal_solar_cell_0.5_μm_thick_by_direct_absorption_percent": 0.0}, "ground_state": {"method": "r²SCAN+rVV10", "program": "dft", "energy_above_hull_meV_per_atom": 330, "magnetic_order": "none"}, "notes_on_the_results": {"notes": ["Every transition is moved up by 0.83 eV, which makes the least direct gap 4.30 eV, as in HSE06. That is also its band gap.", "The transition across r²SCAN+rVV10's least direct gap, at the zone-boundary point k = (1, 0, 0), is forbidden or nearly so: its Kane energy 2|p|²/m is under 0.01 eV. The first transition at that point whose mean Kane energy is 1 eV or more lies 0.85 eV higher.", "Some polarisation reaches 1 per μm at 4.30 eV, and at 4.46 eV all of them do, a spread of 0.16 eV. The first polarisation lies along b and the last at 41° from a, 90° apart.", "Up to 11 eV, the mean ε₂, smoothed by 0.1 eV, has peaks of 5.6 at 5.2 eV, 3.7 at 6.4 eV, 3.7 at 9.0 eV and 2.5 at 9.9 eV.", "The remaining notes are on the crystal's structure and ground state.", "Its volume ends 8% smaller than in the measured structure from which it began. The calculation leaves out thermal and zero-point expansion."]}, "run_times": {"this_property": ["HSE06 single point with band energies (72 atoms, 12 k-points, bands at 3 k-points): 25 s on 32 vCPUs (AMD EPYC).", "r²SCAN+rVV10 single point with independent-particle optics (72 atoms, 24 k-points, 292 bands, k·p interpolation between the k-points): 92 s on 16 vCPUs (Intel Xeon).", "r²SCAN+rVV10 single point with independent-particle optics (72 atoms, 24 k-points, 1 k-point for the optics, 103 empty bands): 52 s on 16 vCPUs (Intel Xeon).", "Together these used 52 vCPU-minutes."]}}